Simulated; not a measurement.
{"formula": "SrAl2O(BO3)2", "space_group": "R-3c", "property": "effective masses", "method": {"name": "r²SCAN without spin–orbit coupling or phonons, as the bare bands' conductivity masses, averaged over each edge's carriers at 300 K", "program": "The DFT code and BoltzTraP2 26.3.1"}, "notes": ["A carrier's mass is the harmonic mean over directions.", "The distance to the next band is the least at one k-point, among the states within 0.1 eV of the edge.", "The remaining notes are on the crystal's structure and ground state.", "The gap in r²SCAN is typically 20 to 30% too narrow, by our tests."], "caution": "Some of these results are doubtful; see the notes after them.", "structure": {"cell": {"a": 4.914, "c": 47.989}, "sites": [["Sr", "6b", 0, 0, 0], ["Al", "12c", 0, 0, 0.215], ["B", "12c", 0, 0, 0.1327], ["O", "6a", 0, 0, 0.25], ["O", "36f", 0.0293, 0.4229, 0.0327]], "relaxed_in": "r²SCAN", "starting_structure": "a measured one from the Crystallography Open Database"}, "values": {"electron_mass_mₑ": 0.55, "electron_masses_by_direction_mₑ": {"in the ab plane": 0.57, "along c": 0.51}, "electron_density_of_states_mass_mₑ": 0.54, "effective_density_of_conduction_states_at_300_K_per_cm3": 1e+19, "conduction_bottom_at": "Γ", "distance_to_the_next_conduction_band_eV": 0.54, "hole_mass_mₑ": 12, "hole_masses_by_direction_mₑ": {"in the ab plane": 16, "along c": 7.4}, "hole_density_of_states_mass_mₑ": 17, "effective_density_of_valence_states_at_300_K_per_cm3": 1.8e+21, "valence_top_at": "Γ", "distance_to_the_next_valence_band_eV": 0.0}, "ground_state": {"method": "r²SCAN", "program": "dft", "energy_above_hull_meV_per_atom": 21, "magnetic_order": "none"}, "notes_on_the_results": {"notes": ["Two bands meet at the valence top."], "on_the_method": {"known_error": "We have no test on bands as narrow as its holes', whose masses depend strongly on the functional, and whose real carriers often hop as small polarons, while in our tests the electrons' masses of 12 semiconductors were 8% off HSE06's."}}, "run_times": {"this_property": ["r²SCAN single point with band energies, 6 runs (24 atoms, 49 k-points): from 5 s (bands at 21 k-points) to 36 s (bands at 320 k-points) on 16 vCPUs (AMD EPYC), summing to 98 s.", "BoltzTraP2, band interpolation and Boltzmann transport (24 atoms, 6 bands, 277 irreducible k-points): 9 s on 4 vCPUs (AMD EPYC).", "Together these used 27 vCPU-minutes."]}}